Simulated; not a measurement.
{"formula": "Sc11Fe4In9", "space_group": "Cmmm", "property": "orbital make-up of the electronic states", "method": {"name": "r²SCAN, with Löwdin's projections of the states", "program": "our DFT code", "known_error": "In our tests on 61 crystals, our DFT code and VASP agreed within 0.05 eV on a centre and 1 point on a share nine times in ten, but another choice of orbitals often changes a share by 10 to 60% of itself, and typically moves a centre by 0.1 eV, or by 0.3 for an early metal's d and 0.7 for a metal's p."}, "notes": ["Our DFT code projects the states on free atoms' orbitals, made orthogonal by Löwdin's method, and our own script averages over energy, so counts and shares are approximate.", "A shell's centre is the mean energy of the middle 80% of its filled states, over all its element's atoms, and its marks are the means around their 10% and 90% points. Its count includes its share of the bonds, so a formally empty shell has one too.", "Energies are from the Fermi level, and states are counted down to −12 eV, or −17 for Sc 3d, In 5s and In 5p. A shell may have gaps between its marks, so its centre is a mean and needn't be a level. Weight in a distant band can pull a mark far out, and the centre too.", "Densities of states are of both spins, and are converged to about 5%, except beside narrow peaks and in dips. Those at the Fermi level are averaged over about 0.1 eV, so beside a steep edge they take in its tail.", "The rest of the states lies in shells that aren't named, such as most elements' outer s, or in no orbital, as between the atoms. Most metals' empty p shells aren't projected on, so their neighbours' counts and shares take in part of that weight.", "The d shell of Sc is wide enough to take in part of the neighbours' states, so its weight in the filled states and at the Fermi level can be too high.", "These states are calculated without spin–orbit coupling, which would split In 5p.", "The remaining notes are on the crystal's structure and ground state.", "r²SCAN puts the magnetic metals Cr, Fe and Co too low in energy beside many of their compounds, so one that has been made can seem unstable, most of all where that element is among its competing phases.", "r²SCAN can give a metal moments that are too large, or that the real one lacks, and can choose the wrong order."], "caution": "The crystal's structure or ground state is in some doubt; see the notes after the results.", "structure": {"cell": {"a": 13.753, "b": 20.562, "c": 3.459}, "sites": [["Sc", "2a", 0, 0, 0], ["Sc", "4g", 0.3046, 0, 0], ["Sc", "4i", 0, 0.1596, 0], ["Sc", "4i", 0, 0.368, 0], ["Sc", "8p", 0.2489, 0.3331, 0], ["Fe", "8q", 0.144, 0.4031, 0.5], ["In", "2c", 0.5, 0, 0.5], ["In", "8q", 0.1091, 0.2607, 0.5], ["In", "8q", 0.1463, 0.0733, 0.5]], "relaxed_in": "r²SCAN", "starting_structure": "a guess, made by putting other elements into a known structure and scaling its cell"}, "values": {"filled_shells": {"Sc 3d": {"electrons_per_atom": 1.9, "centre_eV": -1.54, "lower_mark_eV": -4.4, "upper_mark_eV": -0.3}, "Fe 3d": {"electrons_per_atom": 6.9, "centre_eV": -1.83, "lower_mark_eV": -3.0, "upper_mark_eV": -0.4}, "In 5s": {"electrons_per_atom": 1.2, "centre_eV": -5.96, "lower_mark_eV": -7.9, "upper_mark_eV": -2.8}, "In 5p": {"electrons_per_atom": 2.5, "centre_eV": -2.46, "lower_mark_eV": -5.7, "upper_mark_eV": -0.7}}, "states_at_the_fermi_level_per_eV_per_atom": 0.47, "mean_states_per_eV_per_atom_in_ranges_from_the_fermi_level": {"−1.5 to 0 eV": 0.83, "−0.3 to 0 eV": 0.61, "0 to 0.3 eV": 0.48, "0 to 1.5 eV": 0.67}, "shares_at_the_fermi_level_percent": {"Sc 3d": 53, "Fe 3d": 20, "In 5p": 17, "In 5s": 1, "the rest": 10}, "states_at_the_fermi_level_per_eV_per_atom_of_its_element": {"Sc 3d": 0.54, "Fe 3d": 0.55, "In 5s": 0.01, "In 5p": 0.21}}, "ground_state": {"method": "r²SCAN", "program": "our DFT code", "energy_above_hull_meV_per_atom": 56, "magnetic_order": "antiferromagnetic", "kind_of_order_is_decided_in_this_method": false}, "notes_on_the_results": {"notes": ["Within 1.5 eV of the Fermi level the density of states, per eV and atom and averaged over about 0.1 eV, is highest (1.06) at −0.45 eV. Within 1.5 eV of the Fermi level it is lowest (0.46) at −0.05 eV.", "The remaining notes are on the crystal's structure and ground state.", "The magnetic order is undecided, since the lowest states are too close to rank with confidence."]}, "run_times": {"this_property": ["Our DFT code, r²SCAN single point with density of states (48 atoms, 90 k-points, 380-point k-mesh for the density of states, spin-polarised): 22 min on 16 vCPUs (Intel Xeon)."]}}